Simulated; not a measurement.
{"formula": "Mg4CoSn", "space_group": "Immm", "property": "plasma frequency and Fermi velocity", "method": {"name": "r²SCAN", "program": "The DFT code and BoltzTraP2 26.3.1", "known_error": "In our tests on 28 metals, its plasma frequencies missed the measured ones by 13% in the median and were mostly too high, most of all in the magnets Fe and FeSn, at 1.7 and 2.6 times the measured."}, "notes": ["BoltzTraP2 interpolated the bands from 965 irreducible k-points. The sums over the Fermi surface are at 300 K, without spin–orbit coupling. The plasma frequency is Drude's, unscreened. All electrons are taken to have one mean free path λ, which isn't calculated. Correlations that make electrons heavier are left out.", "These are the figures of the magnetic order that is given, and can change much with that order.", "The remaining notes are on the crystal's structure and ground state.", "r²SCAN puts the magnetic metals Cr, Fe and Co too low in energy beside many of their compounds, so one that has been made can seem unstable, most of all where that element is among its competing phases.", "r²SCAN can give a metal moments that are too large, or that the real one lacks, and can choose the wrong order."], "values": {"plasma_frequency_eV": 2.86, "rms_fermi_velocity_1e5_m_per_s": 5.88, "resistivity_times_mean_free_path_1e-16_ohm_m2": 38.2, "lowest_plasma_frequency_eV": 2.44, "highest_plasma_frequency_eV": 3.09, "resistivity_times_mean_free_path_along_best_axis_1e-16_ohm_m2": 33.7, "resistivity_times_mean_free_path_along_worst_axis_1e-16_ohm_m2": 49.4, "spin_polarisation_of_current_percent": 82}, "structure": {"cell": {"a": 4.887, "b": 7.438, "c": 13.58}, "sites": [["Mg", "4g", 0, 0.298, 0], ["Mg", "4i", 0, 0, 0.1744], ["Mg", "8l", 0, 0.2695, 0.3701], ["Co", "4e", 0.2558, 0, 0], ["Sn", "4j", 0.5, 0, 0.3159]], "relaxed_in": "r²SCAN", "starting_structure": "a calculated one from the Alexandria database"}, "ground_state": {"method": "r²SCAN", "program": "dft", "energy_above_hull_meV_per_atom": 84, "magnetic_order": "ferromagnetic"}, "notes_on_the_results": {"notes": ["The plasma frequency is 3.09 eV along c, 3.00 along b and 2.44 along a, with a root mean square of 2.86.", "The resistivity times λ is 33.7 × 10⁻¹⁶ Ω m² along b, 34.9 along c and 49.4 along a, with a harmonic mean of 38.2.", "The mean plasma frequency is 2.72 eV for the majority spin and 0.87 eV for the minority spin, which add in squares. In these sums the two spins have 0.15 and 0.04 states per eV and atom, with root-mean-square velocities of 6.34 and 3.80 × 10⁵ m/s. With one relaxation time, the current's spin polarisation is 82%, in favour of the majority spin."]}, "run_times": {"this_property": ["r²SCAN single point with band energies, 8 runs (12 atoms, 432 k-points, spin-polarised): from 29 s (bands at 65 k-points) to 58 s (bands at 320 k-points) on 16 vCPUs (AMD EPYC), summing to 6.2 min.", "BoltzTraP2, band interpolation and Boltzmann transport, 4 runs (12 atoms, 12 bands): from 7 s (162 irreducible k-points) to 12 s (965 irreducible k-points) on 4 vCPUs (AMD EPYC), summing to 38 s.", "Together these used 1.7 vCPU-hours."]}}